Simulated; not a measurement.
{"formula": "Ni2Pt5Ge", "space_group": "Pbam", "property": "relaxed structure and formation energy", "method": {"name": "r²SCAN", "program": "our DFT code", "known_error": "On magnetic metals in our tests, it missed measured formation enthalpies by 0.08 eV per atom and volumes by 2% on average. Its competing phases and elements may have used any of our builds. Put on one zero, their energies agreed within 0.13 meV per atom in nine of ten, but about one magnetic run in fifty ended in another state."}, "notes": ["A learned potential took the relaxation's first steps, and DFT finished it. No distortion of lower symmetry was looked for, except any that an order of spins or orbitals brings, so the crystal may be unstable against one.", "The values with spin–orbit coupling rest on a further run, with no atom moved and the spins started along c. All the others leave it out. In our tests on six compounds, our DFT code and VASP differed by 0.01 eV per atom on average in the coupling's effect on the formation energy.", "The hull is built from a list of measured and predicted phases of these elements, in the same method. Most of those were relaxed by a learned potential and then loosely by DFT, which in a few left the potential's cell as it was.", "In our tests the cohesive energies of 22 transition metals missed by 0.4 eV per atom on average, and a compound carries its elements' errors in proportion.", "The states at the Fermi level are averaged over about 0.1 eV.", "A label such as Pt1 counts that element's sites, in the structure's order.", "The formation energy is relative to ferromagnetic fcc Ni, fcc Pt and diamond Ge.", "Our list of phases has no other structure of this formula, so none was compared.", "r²SCAN can give a metal moments that are too large, or that the real one lacks, and can choose the wrong order."], "structure": {"cell": {"a": 5.45, "b": 10.542, "c": 3.955}, "sites": [["Ni", "4g", 0.1949, 0.1372, 0], ["Pt", "2b", 0, 0, 0.5], ["Pt", "4g", 0.2066, 0.3909, 0], ["Pt", "4h", 0.0604, 0.738, 0.5], ["Ge", "2d", 0, 0.5, 0.5]], "relaxed_in": "r²SCAN", "before_relaxation": {"source": "a calculated one from the Alexandria database", "space_group": "Pbam", "cell": {"a": 5.473, "b": 10.672, "c": 3.965}, "sites": [["Ni", "4g", 0.202, 0.1366, 0], ["Pt", "2b", 0, 0, 0.5], ["Pt", "4g", 0.2119, 0.3889, 0], ["Pt", "4h", 0.0473, 0.7401, 0.5], ["Ge", "2d", 0, 0.5, 0.5]]}}, "values": {"formation_energy_eV_per_atom": -0.206, "energy_above_hull_meV_per_atom": 34, "cohesive_energy_eV_per_atom": 5.4, "band_gap_eV": 0.0, "states_at_fermi_level_per_eV_per_atom": 0.42, "unenhanced_sommerfeld_coefficient_mJ_per_K2_per_mol_of_atoms": 0.98, "density_g_per_cm3": 17.03, "volume_Å3_per_atom": 14.2, "magnetic_order": "antiferromagnetic", "kind_of_order_is_decided_in_this_method": true, "net_moment_μB_per_formula_unit": 0.0, "formation_energy_with_spin_orbit_eV_per_atom": -0.184, "band_gap_with_spin_orbit_eV": 0.0, "states_at_fermi_level_with_spin_orbit_per_eV_per_atom": 0.46, "dimensions_of_bonding": 3, "is_polar": false, "nearest_neighbours_Å": {"Pt–Ge": 2.53, "Ni–Pt": 2.61}, "neighbours": {"Ni": "10 Pt at 2.61 to 2.80 Å and 2 Ge at 2.96 Å [cuboctahedron]", "Pt1": "4 Ni at 2.67 Å, 2 Ge at 2.72 Å and 6 Pt (2 at 2.78 and 4 at 2.79 Å) [cuboctahedron]", "Pt2": "2 Ge at 2.55 Å, 4 Ni at 2.65 to 2.80 Å and 6 Pt (2 at 2.79, 2 at 2.81 and 2 at 2.85 Å)", "Pt3": "1 Ge at 2.53 Å, 4 Ni (2 at 2.61 and 2 at 2.75 Å) and 7 Pt at 2.74 to 2.85 Å [cuboctahedron]", "Ge": "8 Pt (2 at 2.53, 4 at 2.55 and 2 at 2.72 Å) and 4 Ni at 2.96 Å [distorted cuboctahedron]"}, "shortest_distances_of_other_pairs_Å": {"Ni–Ni": 3.59, "Ge–Ge": 3.95}, "lowest_mixture_of_other_formulas": [{"formula": "Pt2Ge", "space_group": "I4/mmm", "share_of_atoms": 0.375, "formation_energy_eV_per_atom": -0.428, "structure_is_by_analogy": true}, {"formula": "NiPt2", "space_group": "I4/mmm", "share_of_atoms": 0.375, "formation_energy_eV_per_atom": -0.125, "structure_is_from": "Alexandria"}, {"formula": "NiPt", "space_group": "P4/mmm", "share_of_atoms": 0.25, "formation_energy_eV_per_atom": -0.132, "structure_is_from": "the Materials Project"}], "energy_above_that_mixture_meV_per_atom": 34}, "notes_on_the_results": {"notes": ["The relaxed crystal is itself among the listed phases, one from Alexandria."]}, "run_times": {"relaxation_and_ground_state": ["The learned potential PET-OMat, first guess at the structure, which DFT may not use (16 atoms): 9 s on 4 vCPUs (Intel Xeon).", "Our DFT code, r²SCAN single point, 5 runs: from 22 s (16 atoms, 140 k-points, light settings) to 2.3 min (32 atoms, 84 k-points, spin-polarised, light settings) on 4 vCPUs (Intel Xeon), summing to 5.5 min.", "Our DFT code, r²SCAN single point, 17 runs (spin-polarised): from 17 s (16 atoms, 140 k-points, light settings) to 2.2 min (32 atoms, 216 k-points) on 16 vCPUs, summing to 13 min.", "Our DFT code, r²SCAN relaxation (16 atoms, 180 k-points, spin-polarised, 6 steps): 5 s on one H100 GPU.", "Our DFT code, r²SCAN relaxation (32 atoms, 80 k-points, spin-polarised, 5 steps): 70 s on 16 vCPUs (AMD EPYC).", "Our DFT code, r²SCAN single point with band energies (32 atoms, 216 k-points, bands at 152 k-points, spin-polarised): 5.5 min on 16 vCPUs (Intel Xeon).", "Our DFT code, r²SCAN single point with density of states (32 atoms, 48 k-points, 384-point k-mesh for the density of states, spin-polarised): 2.1 min on 16 vCPUs (AMD EPYC).", "Our DFT code, r²SCAN+SOC single point with density of states (32 atoms, 48 k-points, 384-point k-mesh for the density of states): 15 s on one H100 GPU.", "Together these used 6.1 vCPU-hours and 20 s of an H100."]}}